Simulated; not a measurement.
{"formula": "Rb3Ca2NpS6", "space_group": "C2/m", "property": "Bader charges", "method": {"name": "r²SCAN+rVV10, with Bader's analysis of the density", "program": "our DFT code", "known_error": "In our tests on over 100 crystals, our DFT code's and VASP's mean charges of an element differed by 0.01 e in the median, and by about 0.3 e at most, in perchlorates, where our DFT code's match a calculation with all the electrons."}, "notes": ["A Bader charge is not an oxidation state: in a salt it's usually smaller, and in an alloy it also counts how the atoms share the space.", "Our own script averages the atoms' charges, and gives any maximum of the density on a bond between two like atoms of a non-metal or metalloid to those atoms.", "The values leave out spin–orbit coupling.", "The remaining notes are on the crystal's structure and ground state.", "A partly filled 5f shell has several states in r²SCAN, and a calculation can end in one that is up to 0.1 eV per atom above the lowest, with another gap and another ranking of the magnetic orders.", "The ground state's moments on neptunium are the spins alone, without the orbital moments that spin–orbit coupling brings. The real moments on neptunium, and their order, may be quite different, or they may vanish.", "r²SCAN puts the filled 5f levels of neptunium too high and the empty ones too low, so the real gap may be much wider than r²SCAN's.", "r²SCAN+rVV10 can choose the wrong magnetic order, or give one to a crystal that really has none."], "caution": "The crystal's structure or ground state is in some doubt; see the notes after the results.", "structure": {"cell": {"a": 7.109, "b": 12.22, "c": 7.913, "beta": 107.11}, "sites": [["Rb", "2a", 0, 0, 0], ["Rb", "4g", 0, 0.3264, 0], ["Ca", "4h", 0, 0.166, 0.5], ["Np", "2d", 0, 0.5, 0.5], ["S", "4i", 0.254, 0, 0.695], ["S", "8j", 0.2208, 0.3449, 0.693]], "relaxed_in": "r²SCAN+rVV10", "starting_structure": "a calculated one from the Alexandria database"}, "values": {"mean_charges_e": {"Rb": 0.8, "Ca": 1.52, "Np": 2.08, "S": -1.25}, "mean_basin_volumes_Å3": {"Rb": 27.5, "Ca": 13.6, "Np": 18.3, "S": 33.4}}, "ground_state": {"method": "r²SCAN+rVV10", "program": "our DFT code", "energy_above_hull_meV_per_atom": 18, "magnetic_order": "ferromagnetic", "kind_of_order_is_decided_in_this_method": false}, "notes_on_the_results": {"notes": ["The remaining notes are on the crystal's structure and ground state.", "The magnetic order is undecided, since the lowest states are too close to rank with confidence.", "The magnetic order is in doubt, since the runs that ranked the orders may have filled the orbitals differently."]}, "run_times": {"this_property": ["Our DFT code, r²SCAN+rVV10 single point with Bader charges (12 atoms, 135 k-points, spin-polarised): 53 s on 16 vCPUs (Intel Xeon)."]}}